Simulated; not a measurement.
{"formula": "La3Zn2", "space_group": "I4/mmm", "property": "magnetic moments under pressure", "method": {"name": "r²SCAN, from cells of slightly less and more volume with the shape and atoms relaxed, at 0 K", "program": "dft", "known_error": "In our tests of r²SCAN on three strongly magnetic metals, the net moment's fall with pressure was within 12% of the measured one in two of them, but three times too small in YFe₂, and in 29 crystals whose d ln m/d ln V was 1 or more, another meta-GGA found no magnetic order in half, and typically differed by a factor of two in the rest."}, "caution": "The crystal's structure or ground state is in some doubt; see the notes after the results.", "values": {"log_moment_slope_with_log_volume": 1.7, "hydrostatic_bulk_modulus_GPa": 37.8}, "structure": {"cell": {"a": 3.815, "c": 19.709}, "sites": [["La", "2a", 0, 0, 0], ["La", "4e", 0, 0, 0.1824], ["Zn", "4e", 0, 0, 0.4049]], "relaxed_in": "r²SCAN", "starting_structure": "a calculated one from the Alexandria database"}, "ground_state": {"method": "r²SCAN", "program": "dft", "energy_above_hull_meV_per_atom": 4, "magnetic_order": "ferrimagnetic", "kind_of_order_is_decided_in_this_method": false}, "notes_on_the_results": {"notes": ["With 2% less and more volume (steps of 0.02 in ln V), and the shape and atoms relaxed, in the same magnetic order, the pressure changes by +0.77 and −0.74 GPa, which is a bulk modulus of 37.8 GPa. Each 1% of volume changes a by 0.27% and c by 0.46%.", "The integral of the spin density's size, which is 0.28 μB per atom, changes by −3.70% when squeezed and by +3.11% when stretched, so d ln m/d ln V is 1.70. The net moment changes by −0.005 and +0.006 μB per formula unit.", "The remaining notes are on the crystal's structure and ground state.", "The magnetic order is undecided, since the lowest states are too close to rank with confidence. DFT often gives a metal weak moments that the real one lacks, so this one's may not be real."]}, "run_times": {"this_property": ["r²SCAN relaxation in a fixed cell, 5 runs (5 atoms, 675 k-points, spin-polarised): from 14 s (1 step) to 25 s (4 steps) on 16 vCPUs (AMD EPYC), summing to 1.8 min."]}}